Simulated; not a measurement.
{"film": "amorphous In–Ga oxide (In:Ga = 1:2)", "defect": "one added H", "series": "Added H atoms in amorphous In–Ga oxide (In:Ga = 1:2), from site to site", "method": "Plane-wave PAW DFT in our DFT code, at the one k-point (¼, ¼, ¼) and at the film's own fixed lattice. r²SCAN found the structures, with the middle of a smooth cutoff at 330 eV in the searches and then at 540 eV. HSE06, DD-PBE0 and HISS are single points at those structures, at 510 eV. DD-PBE0 has 1/ε∞ = 0.284 of exact exchange, by the film's calculated ε∞, and HISS is a double range-separated hybrid. An even number of electrons was relaxed without spin, and then tested for a lower magnetic state in r²SCAN, but in the hybrids only at saddles with a narrow gap. \"HSE06, relaxed\" is no single point, but has each structure converged again in HSE06. At each charge DFT relaxed starting structures about the site, and for a full shell that stayed there a learned potential proposed more. The lowest form at the site was taken, which needn't be the lowest in the cell. Where hops were searched, it then settled, step by step, into any lower minimum that it reaches with its electrons kept, either over less than 0.2 eV or, if that minimum is no hop away, by a way no higher than its lowest hop. Values are for the settled form unless they say otherwise. H was searched throughout one sphere, of radius 3.5 Å about an O, so its forms lie at different places. At +1 it's a hydroxyl. At −1 it was searched as H⁻ on metal, and separately as a hydroxyl beside two electrons that metals trap within 4.2 Å of the H, and a level takes the lower of those in each method unless it says otherwise. That second search mostly began by drawing two metals together as the O between them made way. It had no learned potential, hops or settling, so how fast its form arises is unknown, and charge 0 wasn't started from it. A hop moves an O or H by over 1.5 Å to another site, or changes what an H is bonded to. It keeps any trapped electrons at every minimum and saddle on its way, and in r²SCAN has a barrier back of at least 0.15 eV. Its barrier is r²SCAN's highest saddle over the start, with no zero-point energy or correction for images. Where it has several, those within 0.1 eV of that one were tested too, and some lower ones, as where its prefactor is large. Its rate adds the waiting time over any of them that lengthens the wait by a quarter or more in some method. An untested one may still be the slowest. A rate is along that one way, and counts no time in any minimum but the start. A hop's end may fall further. A single hop may be undone, so these aren't the activation energies of diffusion. Climbing-image nudged elastic bands (NEBs) ran towards the likeliest neighbouring minima. A saddle was sought at each hump, and any that converged was relaxed down both sides, until saddles, or NEBs with no hump, joined the two ends, or a few rounds had run. The lowest hops found are given, with each sort of end in turn. Rates are from harmonic transition-state theory with quantum modes and no thermal expansion, times Skodje and Truhlar's tunnelling factor for a parabolic barrier. A prefactor is one saddle's rate divided by exp(−barrier/kT), so it includes the zero-point energy, which the barrier leaves out. Every method's rate has r²SCAN's prefactor, in which any other mode within 15 cm⁻¹ of zero counts as 15. The modes are the whole cell's, at the lower cutoff. Structures and charges are r²SCAN's. In, Ga and Zn count as bonded to O within 2.65, 2.35 and 2.5 Å, and to H within 2.45, 2.2 and 2.25. A bond to O is broken or made if it passes that by 0.15 Å on both sides. Coordinates are in Å from the O, the vacant site, the H or the middle of two H.", "film's_making": "The film is modelled by 8 cubic, periodic and stoichiometric cells of 180 atoms, with no surface and no hydrogen of their own. A learned potential cooled each from a melt, at 10 K/ps from 1,900 to 700 K, at no pressure. r²SCAN relaxed the cells to zero pressure, though a cube keeps a shear stress of about 1 GPa, and aged them: it put a vacancy (neutral, and +2) or a proton at each O, or a hydride beside each metal atom, relaxed, undid that and relaxed again, and kept any form that was over 0.04 eV lower with no O–O or metal–metal bond. A wider search can still find lower ones. A sputtered or ALD film isn't made so, and its structure may differ.", "known_errors": "At 34 sites r²SCAN's search was repeated with twice the effort and another seed. Of their 50 lowest barriers, 37 stayed within 0.05 eV. The rest moved by a median of 24%, and three several-fold, mostly as the defect began in another form. At the full cutoff and with opposite finite differences, 12 hops' r²SCAN prefactors moved by 0.08 of a decade (root mean square; 20%), but the harmonic approximation itself wasn't tested. Converged again in cells eight times as large, in r²SCAN at the lower cutoff, 61 barriers moved by 0.10 eV (root mean square; 12% of their mean), and most where the defect rearranges the film widely. Nine more had saddles whose filled level lay over r²SCAN's conduction edge or within 0.3 eV of it, and at least four of those ionised. Even with their electrons kept at the defect, the nine fell by 25% on average (17% in HSE06 at those structures), and two by over 75%. At the same structures, 31 r²SCAN barriers differed in VASP by 0.05 eV (root mean square; 6%). Against the RPA at the same structures, 36 barriers of defects with H were on average 12% lower in r²SCAN, and 7 to 8% in HSE06 and DD-PBE0, while HISS's scattered by 12%. For 24 of bare vacancies, the root mean square difference was 5% in HSE06 and DD-PBE0, 10% in r²SCAN and 14% in HISS. ", "lab_check": "We found no measurement of single hops in a film, or of H⁻'s, so only H⁺'s long-range diffusion was tested. For H⁺ in crystalline In₂O₃, HSE06's diffusivity at 450 °C was 6 times the measured one, within our bar of 30 times, but its activation energy was 44% (0.21 eV) too high, which misses our bar of 25%. In amorphous InGaZnO₄, HSE06's diffusivity (a geometric mean of eight cells) was off from four measured ones by a factor of 12 (from the logarithms' root mean square), within the bar of 30, being about 12 times too low at 100 °C and 19 times too high at 400. Its activation energy was 54% (0.44 eV) over the slope through those four, which misses the bar of 25%, and the other methods' were 46 to 68% over. The search was widened after the first comparison, in which HSE06 had a factor of 14 and 61%. The four are from one study, by way of a later paper's figure, of films rich in H whose ratio we took to be 1:1:1, and don't lie on one line: deuterium's slope up to 200 °C is 0.89 eV, and H's from 300 °C is 1.29. In crystalline ZnO, where we set no bar as measured slopes disagree, HSE06's diffusivity at 300 °C was about 85 times two measured ones, which traps may lower. Models of films' anneals and transistors' drift that were built on like calculations have missed their tests against measurements.", "cell": {"atoms": "In24 Ga48 O108", "side_Å": 13.1, "film's_density_g/cm³": 5.82}, "site": "cell 2, site 166, an O that was chosen at random, apart from its cell's others", "charges": [{"charge": "+1", "start": {"hydrogen_is": "a hydroxyl", "hydrogen": [{"nearest_O_Å": 0.97, "next_O_Å": 2.53, "between_those_O_Å": 2.75, "nearest_O's_metals": "Ga at 1.97 Å (5 O), Ga at 1.99 Å (6 O)", "Bader_charge_e": 0.61}]}, "search": "19 relaxations at neighbouring places, 23 NEBs and 18 saddles", "hops": [{"hop": "the proton moves to another O", "saddles_on_the_way": 1, "H_moves_Å": [1.46], "film's_change": {"furthest_move": "O by 0.60 Å", "move_over_0.5_Å": "1 O", "bonds_broken": "1 Ga–O"}, "saddle": {"its_unstable_mode_moves_most": "H", "hydrogen": [{"nearest_O_Å": 1.259, "next_O_Å": 1.29, "between_those_O_Å": 2.54, "nearest_O's_metals": "Ga at 1.84 Å (4 O), Ga at 1.96 Å (5 O)", "Bader_charge_e": 0.62}], "atoms_within_3.5_Å_of_the_moving_H_xyz": "H 0.00 0.00 0.00; O -1.20 -0.24 0.30; O 1.22 0.36 -0.16; Ga 1.11 1.96 0.89; O -0.70 2.14 1.21; Ga -1.93 -1.74 -0.49; O 1.30 -1.59 1.75; Ga -1.75 0.66 1.95; Ga 1.90 1.19 -1.77; O 0.17 1.48 -2.66; O 0.85 -2.12 -2.11; O -0.78 -3.11 -0.05; Ga 2.87 -1.19 0.89; O 1.15 2.90 -0.88; O 1.87 1.09 2.46; O -0.61 -0.11 3.31; Ga 1.19 -0.44 3.19", "imaginary_wavenumber_cm⁻¹": 1268}, "end": {"hydrogen_is": "a hydroxyl", "hydrogen": [{"nearest_O_Å": 0.975, "next_O_Å": 2.36, "between_those_O_Å": 2.58, "nearest_O's_metals": "Ga at 1.89 Å (4 O), Ga at 2.01 Å (5 O)", "Bader_charge_e": 0.61}]}, "end_over_the_start_eV": {"r²SCAN": -0.01, "HSE06": -0.01, "DD-PBE0": 0.0, "HISS": 0.01, "HSE06, relaxed": 0.0}, "barrier_eV": {"r²SCAN": 0.68, "HSE06": 0.73, "DD-PBE0": 0.78, "HISS": 0.9, "HSE06, relaxed": 0.73}, "barrier's_range_across_methods": {"eV": 0.22, "percent_of_their_mean": 28}, "zero-point_change_eV": -0.16, "rates": {"100 °C": {"prefactor_THz": 18000.0, "log10_of_the_rate_per_second": {"r²SCAN": 7.1, "HSE06": 6.4, "DD-PBE0": 5.7, "HISS": 4.1, "HSE06, relaxed": 6.4}, "range_in_decades": 2.9, "H's_rate_over_D's": 8.1}, "250 °C": {"prefactor_THz": 2600.0, "log10_of_the_rate_per_second": {"r²SCAN": 8.9, "HSE06": 8.4, "DD-PBE0": 7.9, "HISS": 6.8, "HSE06, relaxed": 8.4}, "range_in_decades": 2.1, "H's_rate_over_D's": 3.8}, "400 °C": {"prefactor_THz": 1100.0, "log10_of_the_rate_per_second": {"r²SCAN": 9.9, "HSE06": 9.5, "DD-PBE0": 9.2, "HISS": 8.3, "HSE06, relaxed": 9.6}, "range_in_decades": 1.6, "H's_rate_over_D's": 2.8}}, "notes": ["Its prefactor is unusually large, as the modes are much softer at the saddle. The harmonic rate may be too high."]}, {"hop": "the proton moves to another O", "saddles_on_the_way": 2, "at_the_highest": "H turns on its O", "H_moves_Å": [2.94], "film's_change": {"furthest_move": "O by 0.44 Å", "bonds_broken": "1 Ga–O"}, "saddle": {"its_unstable_mode_moves_most": "H", "hydrogen": [{"nearest_O_Å": 0.965, "next_O_Å": 2.13, "between_those_O_Å": 2.67, "nearest_O's_metals": "Ga at 1.92 Å (5 O), Ga at 1.95 Å (6 O)", "Bader_charge_e": 0.55}], "atoms_within_3.5_Å_of_the_moving_H_xyz": "H 0.00 0.00 0.00; O -0.93 0.21 -0.18; O 1.38 1.29 -0.97; O 1.00 -1.80 -0.66; Ga -0.49 1.08 -1.86; Ga 0.53 -1.83 1.16; Ga -1.39 1.67 0.97; O 1.92 -0.45 1.51; O -0.67 0.79 2.57; In 2.75 -0.37 -0.63; O -1.17 -1.89 1.84; O 0.11 -0.40 -2.96; O -1.37 2.64 -0.79; In 1.31 1.37 2.56; O -0.02 2.96 1.45; Ga 0.25 -2.24 -2.60; Ga 1.89 2.90 -0.17", "imaginary_wavenumber_cm⁻¹": 150}, "end": {"hydrogen_is": "a hydroxyl", "hydrogen": [{"nearest_O_Å": 1.004, "next_O_Å": 1.58, "between_those_O_Å": 2.55, "nearest_O's_metals": "Ga at 1.92 Å (4 O), In at 2.21 Å (6 O)", "Bader_charge_e": 0.6}]}, "end_over_the_start_eV": {"r²SCAN": 0.58, "HSE06": 0.55, "DD-PBE0": 0.55, "HISS": 0.55, "HSE06, relaxed": 0.55}, "barrier_eV": {"r²SCAN": 0.76, "HSE06": 0.75, "DD-PBE0": 0.75, "HISS": 0.76, "HSE06, relaxed": 0.74}, "barrier's_range_across_methods": {"eV": 0.02, "percent_of_their_mean": 3}, "zero-point_change_eV": 0.0, "other_saddles_that_slow_it": [{"over_r²SCAN's_highest_eV": {"r²SCAN": -0.02, "HSE06": -0.03, "DD-PBE0": -0.03, "HISS": -0.02}, "imaginary_wavenumber_cm⁻¹": 414, "zero-point_change_eV": -0.08, "prefactor_THz": {"100 °C": 38.0, "250 °C": 18.0, "400 °C": 11.0}}], "rates": {"100 °C": {"prefactor_THz": 11.0, "log10_of_the_rate_per_second": {"r²SCAN": 2.6, "HSE06": 2.9, "DD-PBE0": 2.9, "HISS": 2.7, "HSE06, relaxed": 3.0}, "range_in_decades": 0.3, "H's_rate_over_D's": 1.3}, "250 °C": {"prefactor_THz": 12.0, "log10_of_the_rate_per_second": {"r²SCAN": 5.5, "HSE06": 5.7, "DD-PBE0": 5.7, "HISS": 5.6, "HSE06, relaxed": 5.8}, "range_in_decades": 0.3, "H's_rate_over_D's": 1.4}, "400 °C": {"prefactor_THz": 12.0, "log10_of_the_rate_per_second": {"r²SCAN": 7.1, "HSE06": 7.3, "DD-PBE0": 7.3, "HISS": 7.1, "HSE06, relaxed": 7.3}, "range_in_decades": 0.2, "H's_rate_over_D's": 1.4}}, "notes": ["Its rates, and H's over D's (in r²SCAN), count the other saddle given too, while the barrier and the prefactor beside them are those of r²SCAN's highest alone. A height over it is from single points at both saddles, as the search left them, with spin tested only at a narrow gap. Relaxed HSE06 takes HSE06's."]}, {"hop": "the proton moves to another O", "saddles_on_the_way": 1, "H_moves_Å": [1.59], "film's_change": {"furthest_move": "Ga by 0.34 Å"}, "saddle": {"its_unstable_mode_moves_most": "H", "hydrogen": [{"nearest_O_Å": 1.177, "next_O_Å": 1.29, "between_those_O_Å": 2.36, "nearest_O's_metals": "Ga at 1.91 Å (5 O), Ga at 1.92 Å (4 O), Ga at 2.30 Å (6 O)", "Bader_charge_e": 0.62}], "atoms_within_3.5_Å_of_the_moving_H_xyz": "H 0.00 0.00 0.00; O 0.16 -0.82 0.83; O 0.54 0.96 -0.67; Ga 1.97 -0.59 0.27; Ga 0.06 0.11 2.52; Ga 0.04 2.51 0.32; O 0.74 1.70 1.96; O 2.49 -0.85 -1.51; Ga 0.91 1.77 -2.37; O -0.23 -1.52 -2.72; O -1.75 0.35 2.57; Ga -0.88 -2.87 0.99; O -3.11 0.47 -0.41; O -1.86 -2.48 -0.68; O -1.79 2.57 0.56; O 0.62 -3.29 -0.06; Ga -0.18 -3.03 -1.66; Ga -2.98 1.17 1.33", "imaginary_wavenumber_cm⁻¹": 974}, "end": {"hydrogen_is": "a hydroxyl", "hydrogen": [{"nearest_O_Å": 0.976, "next_O_Å": 2.12, "between_those_O_Å": 2.61, "nearest_O's_metals": "Ga at 1.97 Å (4 O), Ga at 2.03 Å (5 O), Ga at 2.23 Å (6 O)", "Bader_charge_e": 0.61}]}, "end_over_the_start_eV": {"r²SCAN": 0.41, "HSE06": 0.36, "DD-PBE0": 0.34, "HISS": 0.28, "HSE06, relaxed": 0.36}, "barrier_eV": {"r²SCAN": 0.78, "HSE06": 0.74, "DD-PBE0": 0.74, "HISS": 0.75, "HSE06, relaxed": 0.73}, "barrier's_range_across_methods": {"eV": 0.04, "percent_of_their_mean": 6}, "zero-point_change_eV": -0.1, "rates": {"100 °C": {"prefactor_THz": 290.0, "log10_of_the_rate_per_second": {"r²SCAN": 3.9, "HSE06": 4.5, "DD-PBE0": 4.4, "HISS": 4.3, "HSE06, relaxed": 4.5}, "range_in_decades": 0.6, "H's_rate_over_D's": 4.8}, "250 °C": {"prefactor_THz": 90.0, "log10_of_the_rate_per_second": {"r²SCAN": 6.4, "HSE06": 6.8, "DD-PBE0": 6.8, "HISS": 6.7, "HSE06, relaxed": 6.9}, "range_in_decades": 0.4, "H's_rate_over_D's": 3.0}, "400 °C": {"prefactor_THz": 49.0, "log10_of_the_rate_per_second": {"r²SCAN": 7.9, "HSE06": 8.2, "DD-PBE0": 8.1, "HISS": 8.1, "HSE06, relaxed": 8.2}, "range_in_decades": 0.3, "H's_rate_over_D's": 2.4}}}]}, {"charge": "−1", "start": {"hydrogen_is": "H on metal", "hydrogen": [{"nearest_O_Å": 2.258, "its_metals": "Ga at 1.53 Å (3 O), Ga at 2.08 Å (5 O)", "Bader_charge_e": -0.43}]}, "search": "22 relaxations at neighbouring places, 13 NEBs and 22 saddles", "ionising": "It can give electrons to the conduction band, as it becomes a hydroxyl. In r²SCAN the lowest such way found has its top 0.93 eV over the start. That is only an upper bound, and has no rate, since the band lies well over its true edge at this k-point. That way is lower than any hop that was found at this charge, so in r²SCAN it would probably ionise first.", "hops": [{"hop": "H moves among the metals", "saddles_on_the_way": 1, "H_moves_Å": [3.36], "film's_change": {"furthest_move": "O by 1.01 Å", "move_over_0.5_Å": "5 O and 1 Ga", "bonds_broken": "2 In–O and 1 Ga–O", "bonds_made": "3 In–O and 3 Ga–O"}, "saddle": {"its_unstable_mode_moves_most": "H", "hydrogen": [{"nearest_O_Å": 2.206, "its_metals": "In at 1.72 Å (5 O)", "Bader_charge_e": -0.37}], "atoms_within_3.5_Å_of_the_moving_H_xyz": "H 0.00 0.00 0.00; In -0.38 1.14 1.23; O 1.34 0.16 -1.74; O -1.07 -1.68 -1.27; O 1.94 0.43 1.30; Ga -1.21 -1.96 0.61; Ga 0.05 1.53 -1.83; O -1.64 1.49 -1.01; O -1.60 -0.56 1.76; Ga 2.45 -0.26 -0.26; Ga 0.69 -1.70 -1.91; O 1.92 -2.06 -0.46; In -2.60 -0.28 -1.85; O 0.06 -2.96 1.55", "imaginary_wavenumber_cm⁻¹": 193}, "end": {"hydrogen_is": "H on metal", "hydrogen": [{"nearest_O_Å": 2.213, "its_metals": "Ga at 1.72 Å (4 O), In at 1.79 Å (5 O)", "Bader_charge_e": -0.44}]}, "end_over_the_start_eV": {"r²SCAN": 0.18, "HSE06": 0.27, "DD-PBE0": 0.31, "HISS": 0.48, "HSE06, relaxed": 0.27}, "barrier_eV": {"r²SCAN": 1.06, "HSE06": 1.13, "DD-PBE0": 1.19, "HISS": 1.44, "HSE06, relaxed": 1.12}, "barrier's_range_across_methods": {"eV": 0.38, "percent_of_their_mean": 32}, "zero-point_change_eV": -0.09, "rates": {"100 °C": {"prefactor_THz": 36.0, "log10_of_the_rate_per_second": {"r²SCAN": -0.8, "HSE06": -1.6, "DD-PBE0": -2.5, "HISS": -5.9, "HSE06, relaxed": -1.6}, "range_in_decades": 5.1, "H's_rate_over_D's": 1.3}, "250 °C": {"prefactor_THz": 22.0, "log10_of_the_rate_per_second": {"r²SCAN": 3.1, "HSE06": 2.5, "DD-PBE0": 1.9, "HISS": -0.6, "HSE06, relaxed": 2.5}, "range_in_decades": 3.7, "H's_rate_over_D's": 1.2}, "400 °C": {"prefactor_THz": 17.0, "log10_of_the_rate_per_second": {"r²SCAN": 5.3, "HSE06": 4.8, "DD-PBE0": 4.3, "HISS": 2.4, "HSE06, relaxed": 4.8}, "range_in_decades": 2.8, "H's_rate_over_D's": 1.2}}}, {"hop": "H moves among the metals", "saddles_on_the_way": 1, "H_moves_Å": [3.68], "film's_change": {"furthest_move": "O by 0.98 Å", "move_over_0.5_Å": "3 O and 1 Ga", "bonds_broken": "2 In–O and 2 Ga–O", "bonds_made": "2 In–O and 5 Ga–O"}, "saddle": {"its_unstable_mode_moves_most": "H", "hydrogen": [{"nearest_O_Å": 2.135, "its_metals": "Ga at 1.69 Å (5 O), Ga at 2.11 Å (4 O)", "Bader_charge_e": -0.46}], "atoms_within_3.5_Å_of_the_moving_H_xyz": "H 0.00 0.00 0.00; Ga 0.86 -1.44 0.17; Ga -1.97 -0.61 -0.49; O -1.00 -1.81 0.52; O 0.91 2.06 -0.01; O 1.29 -0.57 -1.86; Ga 1.68 1.20 -1.41; O 2.49 -0.16 0.52; O -2.35 0.92 0.52; Ga 1.80 1.28 1.57; In -1.23 2.63 0.00; O -1.82 -0.17 -2.34; Ga -0.10 -0.20 -3.09; O 0.31 1.44 2.76; O 0.53 1.65 -2.84; O 1.63 -2.28 1.81; O 1.63 -2.91 -0.80", "imaginary_wavenumber_cm⁻¹": 239}, "end": {"hydrogen_is": "H on metal", "hydrogen": [{"nearest_O_Å": 2.423, "its_metals": "Ga at 1.58 Å (4 O), Ga at 2.02 Å (5 O)", "Bader_charge_e": -0.42}]}, "end_over_the_start_eV": {"r²SCAN": 0.2, "HSE06": 0.26, "DD-PBE0": 0.3, "HISS": 0.44, "HSE06, relaxed": 0.27}, "barrier_eV": {"r²SCAN": 1.55, "HSE06": 1.63, "DD-PBE0": 1.68, "HISS": 1.92, "HSE06, relaxed": 1.63}, "barrier's_range_across_methods": {"eV": 0.37, "percent_of_their_mean": 22}, "zero-point_change_eV": -0.09, "rates": {"100 °C": {"prefactor_THz": 33.0, "log10_of_the_rate_per_second": {"r²SCAN": -7.4, "HSE06": -8.5, "DD-PBE0": -9.2, "HISS": -12.4, "HSE06, relaxed": -8.5}, "range_in_decades": 5.0, "H's_rate_over_D's": 1.5}, "250 °C": {"prefactor_THz": 19.0, "log10_of_the_rate_per_second": {"r²SCAN": -1.6, "HSE06": -2.4, "DD-PBE0": -2.9, "HISS": -5.2, "HSE06, relaxed": -2.4}, "range_in_decades": 3.5, "H's_rate_over_D's": 1.3}, "400 °C": {"prefactor_THz": 15.0, "log10_of_the_rate_per_second": {"r²SCAN": 1.6, "HSE06": 1.0, "DD-PBE0": 0.6, "HISS": -1.2, "HSE06, relaxed": 1.0}, "range_in_decades": 2.7, "H's_rate_over_D's": 1.3}}}]}], "note_on_the_runs": "A run of rough relaxations has up to four, with the time of all and the steps of the longest.", "run_times": ["rough r²SCAN relaxations of a search, in our DFT code, 11 runs (181 atoms): 298 to 939 s each on 4 vCPUs (AMD EPYC, Intel Xeon).", "rough r²SCAN bands, with their saddles and descents, in our DFT code, 30 runs (181 atoms): 176 to 6,791 s each on 8 vCPUs (AMD EPYC, Intel Xeon).", "rough r²SCAN bands, with their saddles and descents, in our DFT code, 6 runs (181 atoms): 407 to 2,483 s each on 4 vCPUs (AMD EPYC, Intel Xeon).", "r²SCAN saddle search and single point, in our DFT code, 6 runs (181 atoms): 310 to 1,284 s each on 8 vCPUs (AMD EPYC, Intel Xeon).", "single points in HSE06, DD-PBE0, HISS, with the search for lower states, in our DFT code, 10 runs (181 atoms): 42 to 80 s each on one H100.", "HSE06 saddle search and single point, in our DFT code, 5 runs (181 atoms): 31 to 56 s each on one H100.", "r²SCAN relaxation and single point, in our DFT code, 5 runs (181 atoms): 240 to 405 s each on 8 vCPUs (AMD EPYC, Intel Xeon).", "HSE06 relaxation and single point, in our DFT code, 5 runs (181 atoms): 24 to 32 s each on one H100.", "the whole cell's rough r²SCAN force constants, by finite differences, in our DFT code, 8 runs (181 atoms): 207 to 287 s each on one H100.", "single points in r²SCAN, HSE06, DD-PBE0, HISS, with the search for lower states, in our DFT code, 2 runs (181 atoms): 46 to 62 s each on one H100."]}